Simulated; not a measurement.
{"formula": "Ca2NiC2", "space_group": "C2/c", "property": "Bader charges", "method": {"name": "r²SCAN, with Bader's analysis of the density", "program": "our DFT code", "known_error": "In our tests on over 100 crystals, our DFT code's and VASP's mean charges of an element differed by 0.01 e in the median, and by about 0.3 e at most, in perchlorates, where our DFT code's match a calculation with all the electrons."}, "notes": ["A Bader charge is not an oxidation state: in a salt it's usually smaller, and in an alloy it also counts how the atoms share the space.", "Our own script averages the atoms' charges, and gives any maximum of the density on a bond between two like atoms of a non-metal or metalloid to those atoms.", "Electrons between the atoms, as in an electride, count as an atom's unless the density has a maximum there."], "structure": {"cell": {"a": 12.393, "b": 4.494, "c": 7.703, "beta": 127.25}, "sites": [["Ca", "8f", 0.1336, 0.229, 0.2151], ["Ni", "4e", 0, 0.7187, 0.25], ["C", "8f", 0.1832, 0.2686, 0.9311]], "relaxed_in": "r²SCAN", "starting_structure": "a calculated one from the Alexandria database"}, "values": {"mean_charges_e": {"Ca": 1.36, "Ni": -0.6, "C": -1.05}, "mean_basin_volumes_Å3": {"Ca": 14.9, "Ni": 23.2, "C": 16.2}}, "ground_state": {"method": "r²SCAN", "program": "our DFT code", "energy_above_hull_meV_per_atom": 58, "magnetic_order": "none"}, "run_times": {"this_property": ["Our DFT code, r²SCAN single point with Bader charges (10 atoms, 540 k-points): 13 s on 16 vCPUs (AMD EPYC)."]}}